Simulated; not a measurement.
{"formula": "K", "space_group": "Im-3m", "property": "relaxed structure and ground state", "method": {"name": "AM05", "program": "VASP 6.6.1", "in_general": "The crystal is relaxed with density functional theory in VASP, a plane-wave PAW code, using AM05, a GGA functional, with spin. DFT starts from a learned potential's guess (PET-MAD or PET-OMat) where that lies near the starting structure, and from the starting structure too where the guess goes far. A few collinear magnetic orders are tried wherever a moment survives, and the relaxation keeps the starting symmetry unless such an order lowers it. All this is at 0 K, for perfectly ordered crystals, without zero-point energy, spin–orbit coupling, a Hubbard U or long-range dispersion forces. VASP gives the energies, forces and stresses, and our own optimiser moves the atoms and the cell, with the stress corrected for the finite cutoff."}, "values": {"volume_Å3_per_atom": 74.14, "density_g_per_cm3": 0.88, "formation_energy_eV_per_atom": 0.0, "band_gap_eV": 0.0, "magnetic_order": "none"}, "structure": {"cell": {"a": 5.293}, "sites": [["K", "2a", 0, 0, 0]], "relaxed_in": "AM05", "starting_structure": "a measured one from the Crystallography Open Database", "before_relaxation": {"space_group": "Im-3m", "cell": {"a": 5.247}, "sites": [["K", "2a", 0, 0, 0]]}}, "measured": ["Measured at 78 K: a = 5.247 Å (Barrett, Acta Crystallographica, 1956; COD 9011007). The relaxed volume is 2.6% larger."], "notes_on_the_results": {"notes": ["Relaxed K: space group Im-3m, 1 atom in the primitive cell, 74.14 Å³ per atom, 0.88 g/cm³", "Neighbours: K has 8 K at 4.58 Å [cube].", "Formation energy: 0.000 eV per atom, from bcc K (space group Im-3m).", "Magnetism: no moments survive from a start with parallel spins. The first, coarse run had moments, which died in the relaxation.", "Band gap (AM05): none, so it is a metal. The density of states at the Fermi level, averaged over about 0.1 eV, is 0.76 per eV per atom."]}, "run_times": {"this_calculation": ["VASP, AM05 single point (1 atom, 4×4×4 k-mesh, spin-polarised, light settings): 9 s on 16 vCPUs (AMD EPYC).", "The learned potential PET-OMat, finite-difference Hessian to precondition DFT's relaxation, 3 runs (1 atom): 7 to 8 s each on 4 vCPUs, summing to 22 s.", "VASP, AM05 relaxation, 3 runs (1 atom, 3 steps): from 20 s (12×12×12 k-mesh) to 47 s (9×9×9 k-mesh, spin-polarised) on 16 vCPUs (AMD EPYC), summing to 1.9 min.", "VASP, AM05 single point with band energies (1 atom, 9×9×9 k-mesh, bands at 72 k-points): 11 s on 16 vCPUs (Intel Xeon).", "Together these used 37 vCPU-minutes."]}}